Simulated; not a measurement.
{"formula": "TiTa2Te6", "space_group": "C2/m", "property": "electric field gradients and quadrupole couplings", "method": {"name": "r²SCAN+rVV10", "program": "dft", "known_error": "In our tests on 74 crystals, none a known magnet or with a U, 83 quadrupole couplings lay typically 10% from the measured ones, but small ones can be far off, and in four salts with nearly degenerate d orbitals Fe's Mössbauer splittings were mostly 1.6 to 3 times too large."}, "notes": ["The gradients are for atoms at rest. Vzz is the tensor's principal value of largest size. A coupling is the size of eQVzz/h, for the isotope's tabulated quadrupole moment Q (Stone, IAEA, INDC(NDS)-0833, 2021). A site's number counts its element's sites in the structure's order.", "Spin–orbit coupling is left out, which can move the gradients at and beside Ta and Te. In our tests it moved some heavy elements' by next to nothing, and Bi's in Bi₂Se₃ by over half.", "The gradients are those of the magnetic state, whose order, uneven filling of the orbitals or slight distortion can give a site a gradient or an asymmetry that the structure's symmetry forbids. Where it makes a site's atoms differ, the largest is given. An NQR line leaves out the hyperfine field of that order, which would split it."], "caution": "Some of these results are doubtful; see the notes after them.", "values": {"sites": {"Ti": {"Vzz_1e21_V_per_m2": -3.61, "asymmetry": 0.43, "Vzz_axis": "at 50° to its shortest bond (to Te)", "isotope": "49Ti", "quadrupole_coupling_size_MHz": 21.5, "highest_NQR_line_MHz": 4.53}, "Ta": {"Vzz_1e21_V_per_m2": -17.7, "asymmetry": 0.36, "isotope": "181Ta", "quadrupole_coupling_size_MHz": 1357, "highest_NQR_line_MHz": 287}, "Te1": {"Vzz_1e21_V_per_m2": -8.45, "asymmetry": 0.23}, "Te2": {"Vzz_1e21_V_per_m2": -10.9, "asymmetry": 0.26}, "Te3": {"Vzz_1e21_V_per_m2": -12.2, "asymmetry": 0.17}}}, "structure": {"cell": {"a": 17.566, "b": 3.709, "c": 8.203, "beta": 110.83}, "sites": [["Ti", "2a", 0, 0, 0], ["Ta", "4i", 0.3271, 0, 0.6538], ["Te", "4i", 0.1617, 0, 0.5902], ["Te", "4i", 0.1676, 0, 0.086], ["Te", "4i", 0.4989, 0, 0.7512]], "relaxed_in": "r²SCAN+rVV10", "starting_structure": "a calculated one from the Alexandria database"}, "ground_state": {"method": "r²SCAN+rVV10", "program": "dft", "energy_above_hull_meV_per_atom": 30, "magnetic_order": "antiferromagnetic", "kind_of_order_is_decided_in_this_method": false}, "notes_on_the_results": {"notes": ["At Ta, Te1, Te2 and Te3, a coarser mesh of k-points may change the gradient by up to a quarter, or by 0.04 × 10²¹ V/m² where it is small.", "The remaining notes are on the crystal's structure and ground state.", "The magnetic order is undecided, since the lowest states are too close to rank with confidence. DFT often gives a metal weak moments that the real one lacks, so this one's may not be real."]}, "run_times": {"this_property": ["r²SCAN+rVV10 single point with electric field gradients, 2 runs (18 atoms, spin-polarised): 3.5 min (180 k-points) and 5.1 min (432 k-points) on 16 vCPUs (AMD EPYC)."]}}